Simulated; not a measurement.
{"formula": "ScAlO3", "space_group": "Pnma", "property": "the elastic constants, and the bulk, shear and Young's moduli, in a hybrid", "method": {"name": "small strains in a hybrid, starting from the crystal as relaxed in PBE0", "program": "dft", "run_in": "PBE0", "as_run": ["The DFT code strained the relaxed crystal in PBE0. Its stresses are corrected for a coarse k-mesh by runs of r²SCAN."], "in_general": "The crystal is strained slightly along each independent direction, in the hybrid that relaxed it and its own magnetic order. Each cell's atoms are relaxed on a coarse k-mesh, and r²SCAN's change of stress on a fine one corrects for that, except in a magnetic or correlated insulator, or where a strain nearly closes r²SCAN's gap. The moduli are Hill's means at 0 K. The DFT code relaxes the crystal and each strained cell's atoms, and gives the stresses. Our own scripts combine them and fit the constants."}, "notes": ["The DFT code strained the relaxed crystal in PBE0. Its stresses are corrected for a coarse k-mesh by runs of r²SCAN."], "values": {"bulk_modulus_in_GPa": 229, "shear_modulus_in_GPa": 131, "Young's_modulus_in_GPa": 331}, "structure": {"cell": {"a": 5.213, "b": 7.205, "c": 4.924}, "sites": [["Sc", "4c", 0.0694, 0.25, 0.4782], ["Al", "4a", 0, 0, 0], ["O", "4c", 0.4545, 0.25, 0.6214], ["O", "8d", 0.1947, 0.5622, 0.6917]], "relaxed_in": "PBE0", "starting_structure": "a measured one from the Crystallography Open Database"}, "notes_on_the_results": {"notes": ["Elastic constants in GPa (atoms relaxed under strains of about 1%, x along a and y in the plane of a and b): C₁₁ = 467, C₁₂ = 160, C₁₃ = 139, C₂₂ = 320, C₂₃ = 141, C₃₃ = 418, C₄₄ = 125, C₅₅ = 120, C₆₆ = 168.", "A polycrystal, by Hill's mean: bulk modulus 229 GPa, shear modulus 131 GPa, Young's modulus 331 GPa, Poisson's ratio 0.26.", "Held at the hybrid's lattice and not its own, and with its atoms relaxed, r²SCAN gives a bulk modulus of 232 GPa and a shear modulus of 133 GPa."]}, "run_times": {"this_calculation": ["r²SCAN relaxation in a fixed cell for the elastic constants, 7 runs (20 atoms, 96 k-points): from 13 s (4 steps) to 35 s (5 steps) on 16 vCPUs, summing to 2.5 min.", "PBE0 relaxation in a fixed cell for the elastic constants, 6 runs (20 atoms, 24 k-points): from 61 s to 3.3 min (both of those: 4 steps) on 16 vCPUs, summing to 11 min.", "r²SCAN single point for the elastic constants, 12 runs (20 atoms): from 3 s (24 k-points) to 13 s (96 k-points) on 4 vCPUs, summing to 86 s.", "Together these used 3.8 vCPU-hours."]}}